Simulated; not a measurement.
{"film": "amorphous In–Ga–Zn oxide (In:Ga:Zn = 1:1:2)", "defect": "one H in an oxygen vacancy", "method": "Plane-wave PAW DFT in VASP 6.6.1, with the potentials In_d, Ga_d_GW, Zn, O and H, at 450 eV, in a periodic amorphous cell of about 72 metal atoms, made self-consistent at the one k-point (¼, ¼, ¼). Each run begins with a rough one in PBEsol, which in a charged cell gives a BRMIX warning, as it starts from neutral atoms. Every run is a single point at a structure that r²SCAN relaxed in our DFT code, in a cell that a learned potential had quenched. A defect's structure is a minimum from a search about one site. It needn't be the lowest there, nor its charge the stable one. The cell has one defect for about 100 O, and a uniform background cancels any charge. Its O are matched to the perfect film's by the least movement, which also names any vacant site, and a distance from the defect is from the nearest of that site and its H. r²SCAN and LAK are meta-GGAs, and HSE06 is a screened hybrid. A hyperfine coupling, as ESR or ENDOR sees it, is between the cell's one unpaired electron and a nucleus, with the atoms at rest, scalar relativity and no spin–orbit coupling. It has an isotropic (Fermi contact) part and a dipolar one, and its principal values include both. The core's polarisation is included for O, and left out for the metals. The nuclear g-factors are 5.586 for ¹H, −0.758 for ¹⁷O, 1.231 for ¹¹⁵In, 1.344 for ⁶⁹Ga and 0.350 for ⁶⁷Zn, from PySCF's table. An atom's spin is that within its own sphere, so the atoms' spins add up to less than one, and H's small sphere holds only about 37% of a neutral H atom's. The spread is the share of the atoms over which the spin lies, by the participation ratio of their spins' sizes. The pattern's standard deviation is that in field of all the ESR lines together, resolved splittings included, from the couplings of all the cell's In, Ga and H, taken as those isotopes, over all directions, at a g of 2 and in a much greater field. It isn't one line's width, and where one nucleus gives most of it, ESR may see separate lines. In, Ga and Zn count as bonded to O within 2.65, 2.35 and 2.5 Å, and to H within 2.45, 2.2 and 2.25, and H to O within 1.3.", "film's_making": "The film is modelled by 8 cubic, periodic and stoichiometric cells of 162 atoms, with no surface and no hydrogen of their own. A learned potential cooled each from a melt, at 30 K/ps from 1,900 to 700 K, at no pressure. Most compositions were cooled more slowly, but those like this one then tend to crystallise. r²SCAN relaxed the cells to zero pressure, though a cube keeps a shear stress of about 1 GPa, and aged them: it put a vacancy (neutral, and +2) or a proton at each O, or a hydride beside each metal atom, relaxed, undid that and relaxed again, and kept any form that was over 0.04 eV lower with no O–O or metal–metal bond. A wider search can still find lower ones. A sputtered or ALD film isn't made so, and its structure may differ.", "known_errors": "Such a form is almost never the stable one, and many sites have none. Of about 2,100, 99% lay over the mean of the two neighbouring charges in HSE06, and a neutral H atom by 1.7 to 3.2 eV. In eight small radicals in r²SCAN, each element's largest principal values were on average within 3% of those of PySCF with all electrons. In another, whose spin lies in a p orbital of O, r²SCAN's isotropic part there was 50% too large, and HSE06's 4%. At a Zn with spin in its d shell, the core's term that is left out can exceed the isotropic coupling. In six defects' cells in r²SCAN, four k-points moved the largest isotropic coupling by at most 3%, though in three the gap closed, so a larger cell, which wasn't tried, might not hold the electron so. LAK's and HSE06's values are at r²SCAN's structure, and would differ at their own. No second code has repeated a film.", "lab_check": "Against the largest principal values at ten nuclei, of interstitial Zn in ZnSe, H in CaF₂, muonium in MgO and the radicals ZnH, GaO and InO, HSE06's median miss was 5%, with eight within 30%, which passes our bars of 15% and three quarters. r²SCAN's was 5%, and LAK's 6%. But the only Ga and In among them, in GaO and InO, were 46 and 68% too small in HSE06, 30 and 44% in r²SCAN, and 10 and 12% in LAK. We found no measured coupling of a vacancy, or in a film.", "series": "Hyperfine couplings: single H atoms in oxygen vacancies in amorphous In–Ga–Zn oxide (In:Ga:Zn = 1:1:2)", "cell": {"name": "cell 8, site 133", "atoms_with_no_defect": "In18 Ga18 Zn36 O90", "side_Å": 12.73, "film's_density_g/cm³": 5.67}, "charge": "0", "hydrogen_is": "H on metal", "metals_about_the_vacant_site_in_the_perfect_film": "In2Zn2", "atoms_within_4_Å_of_the_defect_or_described_below,_by_their_numbers_in_this_cell,_xyz_in_Å": "the vacant site: -2.32 2.71 1.72; H 161: 0.00 0.00 0.00; Ga 24: -0.61 3.09 2.00; In 13: 0.15 0.04 -1.79; In 8: -2.21 1.71 -0.02; Zn 66: -3.03 4.67 1.57; Zn 65: -1.84 -1.42 0.20; O 73: -1.94 0.19 1.42; Zn 47: -0.21 -0.32 2.44; O 88: -0.16 2.90 0.24; O 111: -4.71 3.81 1.42; O 80: 1.21 -1.97 -1.33; Zn 45: -5.03 1.97 1.88; O 102: -0.67 -2.22 1.61; O 117: -1.79 1.03 -1.97; O 112: 0.05 1.71 3.00; O 93: -4.29 1.36 0.08; O 78: 2.48 1.22 1.01; O 74: -1.45 -1.92 -1.70; O 100: -0.46 4.63 2.94; Zn 43: 0.78 -2.90 0.43; O 99: 1.28 1.90 -2.01; Zn 52: 1.82 2.50 -0.31; O 132: -3.43 5.00 3.55; O 87: -1.84 5.53 0.34; Zn 63: -1.73 4.49 4.38; O 154: -2.38 3.63 -1.59; O 122: -4.64 0.41 3.06; Zn 39: -0.58 4.50 -0.79; Zn 42: -2.95 -0.53 3.05; Zn 50: -0.74 1.28 4.87; Zn 44: -0.24 -3.36 -1.95; O 86: 0.77 -0.04 -3.84; O 152: -3.97 2.47 5.27; O 107: 1.78 -0.35 3.49; Ga 23: 2.88 -1.78 -2.01; In 3: 2.16 1.75 2.98", "about_this_form": ["This form is a separate and much higher structure, and not the next lower charge's form with one electron fewer."], "electrons": "one more than O²⁻, OH⁻, H⁻ and H₂ need", "energy_over_the_mean_of_the_two_neighbouring_charges'_forms_in_HSE06_in_dft,_which_is_positive_if_this_form_is_never_the_stable_one_eV": 2.0, "spin's_spread": {"r²SCAN": 0.065, "LAK": 0.066, "HSE06": 0.057}, "atom_with_the_most_spin_in_its_sphere": {"r²SCAN": "Ga 24", "LAK": "Ga 24", "HSE06": "Ga 24"}, "nuclei,_which_are_any_H_and_the_atoms_with_the_most_spin_or_contact_density": [{"nucleus": "¹H of atom 161", "neighbours_(and_how_many_O_each_metal_has)": "In at 1.80 Å (5 O); nearest O at 2.41 and 2.67 Å", "spin_in_s,_p_and_d": {"r²SCAN": "0.004 0.000 0.000", "LAK": "0.003 0.000 0.000", "HSE06": "0.003 0.000 0.000"}, "isotropic_coupling_MHz": {"r²SCAN": 15.9, "LAK": 12.7, "HSE06": 11.0}, "principal_values_MHz": {"r²SCAN": [14.6, 15.4, 17.6], "LAK": [11.4, 12.2, 14.5], "HSE06": [9.7, 10.5, 12.9]}}, {"nucleus": "⁶⁹Ga of atom 24", "neighbours": "O at 1.81, 1.83 and 1.83 Å; nearest metal Zn at 2.91 Å", "from_the_defect_Å": 1.77, "in_the_perfect_film": "O at 1.81, 1.82, 1.83 and 1.87 Å; nearest metal Zn at 2.98 Å", "moved_from_there_Å": 0.09, "spin_in_s,_p_and_d": {"r²SCAN": "0.043 0.072 0.016", "LAK": "0.043 0.073 0.015", "HSE06": "0.045 0.075 0.018"}, "isotropic_coupling_MHz": {"r²SCAN": 811, "LAK": 813, "HSE06": 827}, "principal_values_MHz": {"r²SCAN": [757, 760, 917], "LAK": [754, 756, 927], "HSE06": [772, 774, 936]}}, {"nucleus": "¹⁷O of atom 88", "neighbours_(and_how_many_O_each_metal_has)": "Ga at 1.83 Å (3 O), Zn at 1.95 Å (4 O), Zn at 2.09 Å (4 O), In at 2.39 Å (5 O)", "from_the_defect_Å": 2.63, "in_the_perfect_film": "Ga at 1.83 Å (4 O), Zn at 1.91 Å (4 O), Zn at 2.00 Å (4 O), In at 2.36 Å (6 O)", "moved_from_there_Å": 0.14, "spin_in_s,_p_and_d": {"r²SCAN": "0.008 0.098 0.000", "LAK": "0.008 0.100 0.000", "HSE06": "0.009 0.098 0.000"}, "isotropic_coupling_MHz": {"r²SCAN": -68, "LAK": -72, "HSE06": -72}, "principal_values_MHz": {"r²SCAN": [-48, -48, -107], "LAK": [-53, -53, -109], "HSE06": [-51, -52, -112]}}, {"nucleus": "¹¹⁵In of atom 8", "neighbours": "O at 2.10, 2.11, 2.12, 2.39 and 2.48 Å; nearest metal Ga at 2.92 Å", "from_the_defect_Å": 2.01, "in_the_perfect_film": "O at 2.12, 2.13, 2.15, 2.17, 2.32 and 2.36 Å; nearest metal Ga at 3.00 Å", "moved_from_there_Å": 0.3, "spin_in_s,_p_and_d": {"r²SCAN": "0.021 0.021 0.007", "LAK": "0.021 0.023 0.007", "HSE06": "0.027 0.023 0.008"}, "isotropic_coupling_MHz": {"r²SCAN": 654, "LAK": 572, "HSE06": 739}, "principal_values_MHz": {"r²SCAN": [623, 627, 711], "LAK": [539, 543, 633], "HSE06": [705, 709, 804]}}, {"nucleus": "¹⁷O of atom 73", "neighbours_(and_how_many_O_each_metal_has)": "Zn at 2.02 Å (4 O), Zn at 2.05 Å (4 O), Zn at 2.07 Å (5 O), In at 2.11 Å (5 O)", "from_the_defect_Å": 2.41, "in_the_perfect_film": "Zn at 1.97 Å (4 O), Zn at 2.07 Å (5 O), In at 2.13 Å (6 O), In at 2.29 Å (6 O)", "moved_from_there_Å": 1.57, "spin_in_s,_p_and_d": {"r²SCAN": "0.003 0.050 0.000", "LAK": "0.003 0.050 0.000", "HSE06": "0.003 0.046 0.000"}, "isotropic_coupling_MHz": {"r²SCAN": -24.5, "LAK": -27.0, "HSE06": -24.8}, "principal_values_MHz": {"r²SCAN": [-14.6, -15.0, -43.8], "LAK": [-17.7, -17.9, -45.4], "HSE06": [-15.6, -15.9, -42.9]}}, {"nucleus": "⁶⁷Zn of atom 66", "neighbours": "O at 1.90, 1.92 and 2.05 Å; nearest metal Zn at 2.88 Å", "from_the_defect_Å": 2.09, "in_the_perfect_film": "O at 1.95, 1.98, 2.05 and 2.07 Å; nearest metal Zn at 2.91 Å", "moved_from_there_Å": 0.11, "spin_in_s,_p_and_d": {"r²SCAN": "0.007 0.020 0.018", "LAK": "0.005 0.021 0.019", "HSE06": "0.008 0.022 0.015"}, "isotropic_coupling_MHz": {"r²SCAN": 28.3, "LAK": 19.3, "HSE06": 31.8}, "principal_values_MHz": {"r²SCAN": [20.5, 25.3, 39.1], "LAK": [10.9, 15.9, 31.1], "HSE06": [24.3, 28.4, 42.6]}}, {"nucleus": "¹¹⁵In of atom 3", "neighbours": "O at 2.06, 2.09, 2.11, 2.17 and 2.19 Å; nearest metal Ga at 3.17 Å", "from_the_defect_Å": 4.07, "in_the_perfect_film": "O at 2.07, 2.09, 2.12, 2.16 and 2.19 Å; nearest metal In at 3.13 Å", "moved_from_there_Å": 0.09, "spin_in_s,_p_and_d": {"r²SCAN": "0.002 0.001 0.000", "LAK": "0.002 0.001 0.000", "HSE06": "0.002 0.001 0.000"}, "isotropic_coupling_MHz": {"r²SCAN": 61.4, "LAK": 51.3, "HSE06": 52.1}, "principal_values_MHz": {"r²SCAN": [59.6, 59.7, 64.9], "LAK": [49.4, 49.6, 55.0], "HSE06": [50.4, 50.5, 55.6]}}], "ESR_pattern's_standard_deviation_mT": {"whole": {"r²SCAN": 75.0, "LAK": 67.5, "HSE06": 83.2}, "without_the_nucleus_that_adds_most": {"r²SCAN": 33.4, "LAK": 33.2, "HSE06": 33.8}}, "run_times": ["r²SCAN single point with spin, and hyperfine couplings, in VASP (162 atoms): 1,529 s on 16 vCPUs (AMD EPYC).", "LAK single point with spin, and hyperfine couplings, in VASP (162 atoms): 1,353 s on 16 vCPUs (Intel Xeon).", "HSE06 single point with spin, and hyperfine couplings, in VASP (162 atoms): 3,527 s on 32 vCPUs (Intel Xeon)."]}